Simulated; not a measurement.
{"formula": "CaWF6", "space_group": "R-3", "property": "electronic permittivity and Born charges", "method": {"name": "HSE06 perturbation theory, with the ions held, on the structure from r²SCAN+U (U = 3 eV on W), in its magnetic order", "program": "dft", "known_error": "In our tests of HSE06 on 15 magnetic insulators, beside four in which it gave no value or didn't finish, the electronic permittivity was typically 6% from the measured one, and no crystal's mean error was much over 10%, except in two compounds of Eu, whose values were 20 and 51% too high, but no tested crystal had a moment on a 4d or 5d metal."}, "notes": ["The indices and the reflectance, at normal incidence, hold well below the gap and above the vibrations, and the polarisability is by Clausius and Mossotti's relation. A single permittivity is a mean over directions, and the single index and the reflectance follow from the mean electronic permittivity. The principal indices are listed lowest first, and the birefringence is their spread.", "Tensors have x along a and y in the plane of a and b, and a Born tensor is that of the atom at its site's listed position, with a row for each direction of the field.", "The structure's stability wasn't tested in HSE06.", "The values leave out spin–orbit coupling.", "The remaining notes are on the crystal's structure and ground state.", "The gap in r²SCAN+U may be too narrow, but a U on Mo or W can also open a gap in a crystal that is really a metal.", "The magnetic orders were compared without spin–orbit coupling, which is strong on W, and can change which is lowest.", "r²SCAN+U can choose the wrong magnetic order, or give one to a crystal that really has none."], "caution": "The crystal's structure or ground state is in some doubt; see the notes after the results.", "values": {"electronic_permittivity": 2.06, "refractive_index": 1.43, "principal_refractive_indices": [1.429, 1.429, 1.443], "birefringence": 0.014, "reflectance_below_the_gap": 0.032, "electronic_polarisability_Å3_per_formula_unit": 8.23, "electronic_permittivity_tensor": [[2.04, 0, 0], [0, 2.04, 0], [0, 0, 2.08]], "born_charges_e": [{"site": "Ca", "mean": 2.58, "tensor": [[2.51, -0.26, 0], [0.26, 2.51, 0], [0, 0, 2.73]]}, {"site": "W", "mean": 4.1, "tensor": [[4.01, 0.19, 0], [-0.19, 4.01, 0], [0, 0, 4.29]]}, {"site": "F", "mean": -1.11, "tensor": [[-1.13, -0.5, 0.58], [-0.53, -1.04, 0.52], [0.57, 0.49, -1.17]]}]}, "structure": {"cell": {"a": 5.508, "c": 15.131}, "sites": [["Ca", "3a", 0, 0, 0], ["W", "3b", 0, 0, 0.5], ["F", "18f", 0.0263, 0.4051, 0.2453]], "relaxed_in": "r²SCAN+U (U = 3 eV on W)", "starting_structure": "a calculated one from the Materials Project"}, "ground_state": {"method": "r²SCAN+U", "program": "dft", "energy_above_hull_meV_per_atom": 0, "magnetic_order": "ferromagnetic", "kind_of_order_is_decided_in_this_method": false}, "notes_on_the_results": {"notes": ["The remaining notes are on the crystal's structure and ground state.", "The magnetic order is undecided, since the lowest states are too close to rank with confidence.", "The gap depends on the order: in r²SCAN+U and on the same k-points, another state, with opposed spins and no net moment, has a gap that is 0.13 eV wider."]}, "run_times": {"this_property": ["HSE06 single point (8 atoms, 50 k-points, spin-polarised): 38 s on 16 vCPUs (AMD EPYC).", "HSE06 DFPT permittivity and Born charges with their ground state (8 atoms, 50 k-points, further k-points of its own for the field's response, spin-polarised): 97 s on 16 vCPUs (AMD EPYC).", "Together these used 36 vCPU-minutes."]}}